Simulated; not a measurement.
{"formula": "K2Au2USe4", "space_group": "C2/m", "property": "effective masses", "method": {"name": "r²SCAN+rVV10 without spin–orbit coupling or phonons, as the bare bands' conductivity masses, averaged over each edge's carriers at 300 K", "program": "The DFT code and BoltzTraP2 26.3.1", "known_error": "We have no test on magnets or on f bands, whose masses depend strongly on the functional."}, "notes": ["A carrier's mass is the harmonic mean over directions.", "The distance to the next band is the least at one k-point, among the states within 0.1 eV of the edge.", "A density-of-states mass is that of one band with both spins which would hold as many carriers.", "The moments are held in their order, which a real crystal may have lost at 300 K. Another order, even of nearly the same energy, can halve or double a heavy mass.", "Values are capped at 50 mₑ. A heavier mass is only rough, and the interpolation's noise can make it far too light.", "In reality an actinide's 5f bands are much changed by spin–orbit coupling and by correlation, which are left out, so the figures for any edge that is made of them are only a rough guide.", "Coordinates of k are in the reciprocal axes of the conventional cell.", "The remaining notes are on the crystal's structure and ground state.", "A partly filled 5f shell has several states in r²SCAN, and a calculation can end in one that is up to 0.1 eV per atom above the lowest, with another gap and another ranking of the magnetic orders.", "The ground state's moments on uranium are the spins alone, without the orbital moments that spin–orbit coupling brings. The real moments on uranium, and their order, may be quite different, or they may vanish.", "r²SCAN puts the filled 5f levels of uranium too high and the empty ones too low, so the real gap may be much wider than r²SCAN's.", "The ground state leaves out spin–orbit coupling, which may narrow its gap.", "r²SCAN+rVV10 can choose the wrong magnetic order, or give one to a crystal that really has none."], "caution": "Some of these results are doubtful; see the notes after them.", "values": {"electron_mass_mₑ": 2.1, "electron_masses_by_direction_mₑ": {"along b": 1.5, "at 8° from [10−1]": 1.8, "at 29° from [101]": 5.8}, "electron_density_of_states_mass_mₑ": 1.7, "effective_density_of_conduction_states_at_300_K_per_cm3": 5.4e+19, "conduction_bottom_at": "zone-boundary point k = (1, 0, 0)", "distance_to_the_next_conduction_band_of_its_spin_eV": 0.29, "distance_to_the_conduction_bottom_of_the_other_spin_eV": 0.12, "hole_mass_mₑ": 0.93, "hole_masses_by_direction_mₑ": {"along b": 0.36, "along a": 2.6, "normal to the ab plane": "over 50"}, "hole_density_of_states_mass_mₑ": 1.5, "effective_density_of_valence_states_at_300_K_per_cm3": 4.5e+19, "valence_top_at": "Γ", "distance_to_the_next_valence_band_of_its_spin_eV": 0.36, "distance_to_the_valence_top_of_the_other_spin_eV": 0.3}, "structure": {"cell": {"a": 15.082, "b": 4.18, "c": 7.916, "beta": 110.44}, "sites": [["K", "4i", 0.1333, 0, 0.5786], ["Au", "4i", 0.3211, 0, 0.0124], ["U", "2a", 0, 0, 0], ["Se", "4i", 0.1963, 0, 0.2104], ["Se", "4i", 0.4904, 0, 0.2468]], "relaxed_in": "r²SCAN+rVV10", "starting_structure": "a calculated one from the Alexandria database"}, "ground_state": {"method": "r²SCAN+rVV10", "program": "dft", "energy_above_hull_meV_per_atom": 47, "magnetic_order": "ferromagnetic"}, "notes_on_the_results": {"notes": ["Those differ slightly, which adds to the error of any difference between the runs, and can by itself fail a check.", "Holes, whose edge lies at Γ: 0.36 mₑ along b, 2.58 along a and 67 normal to the ab plane, with a harmonic mean of 0.93. Their density-of-states mass, that of one band with both spins which would hold as many carriers as all their valleys do, is 1.49 mₑ. At the edge's own wavevector, the next band of its spin lies 0.47 eV lower. Among the states within 0.1 eV of the edge, that vertical distance falls to about 0.36 eV. The other spin's edge lies about 0.30 eV lower.", "HSE06 puts the conduction bottom at Γ, so the electrons' masses may differ from these.", "The gap of these bands, 0.39 eV, is well under HSE06's, 1.21, so their edges may be other states than the real ones, or have other shapes."]}, "run_times": {"this_property": ["r²SCAN+rVV10 single point with band energies, 2 runs (9 atoms, 288 k-points, bands at 72 k-points, spin-polarised): 17 s to 2.4 min each on 16 vCPUs.", "r²SCAN+rVV10 single point with band energies, 5 runs (9 atoms, 288 k-points, spin-polarised): from 68 s to 4.9 min (both of those: bands at 320 k-points) on 16 vCPUs, summing to 15 min.", "BoltzTraP2, band interpolation and Boltzmann transport (9 atoms, 8 bands, 582 irreducible k-points): 11 s on 4 vCPUs (AMD EPYC).", "Together these used 4.8 vCPU-hours."]}}